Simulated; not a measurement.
{"material": "amorphous Sn₀.₉Ta₀.₁O₂.₀₅ on GaN", "family": "amorphous insulators on GaN and silicon carbide", "design": {"channel": "GaN", "host": "Sn", "guest": "Ta", "share": 0.1, "nitrogen": 0}, "what": "one cell of amorphous Sn₀.₉Ta₀.₁O₂.₀₅", "formula": "Sn32Ta4O74", "method": "Quenched from the melt with the learned potential PET-MAD, which also gave the vibrations, and relaxed with its cell in r²SCAN (our DFT code). The gap with vibrations is from one snapshot, so its difference from the gap at rest is noisy. A gap is at Γ. It passes over one filled level for every 20 anions, and up to as many empty ones that are spread over fewer than ten atoms. The optical permittivity is from r²SCAN in VASP.", "check_against_measurements": {"summary": "Barriers for holes were compared with 18 photoemission values from three groups, mostly of simple oxides on GaN. A change of insulator within one group's values was 0.63 eV off, against 1.03 eV for predicting no change, but among the metal oxides alone it was hardly better than predicting no change. Barriers for electrons failed the same check (1.6 eV off, no better than no change), and oxynitrides, the interface's own dipole and the other properties are unchecked.", "properties": {"barrier for holes": {"bar": "missed, with an error in a change of 0.63 eV, where 0.5 was allowed and predicting no change gives 1.03", "least_change_taken_as_resolved": "0.65 eV"}}, "failed": {"barrier for electrons": "an error in a change of 1.63 eV, against a bar of 0.50 and 1.60 for predicting no change"}}, "known_limit": "Against 12 measured cases on GaN and SiC, ten of this method's conduction edges were within about 0.8 eV, as often high as low. MgO's was about 3 eV too low, and that of an oxide of Al and Ti 1.5 eV too high. So a change in the barrier for electrons between insulators was no better than predicting none.", "caveats": ["By our own rule, a cell is partly crystallised if its cations' strongest Bragg peak is over half a perfect crystal's. Glassy ones have 0.15 to 0.4 of it, and some lie between.", "The hybrid's gaps of these glasses can miss those of real films by about 2 eV either way. Silica's is 9.9 eV against a measured 8.9 (Afanas'ev and Stesmans, 2000), and MgO's barriers on GaN are 2.3 eV for holes and 0.1 for electrons, against a measured 1.2 and 2.8 (Supardan and colleagues, 2019)."], "quench_ps": 14.7, "partly_crystallised": false, "density_g_cm3": 6.244, "optical_permittivity_zz": 3.992, "gap_ev": {"r2scan": 1.84, "hse06": 2.84, "dielectric_dependent_pbe0": 3.579, "dielectric_dependent_pbe0_with_vibrations": 3.41}, "cations": {"Sn": {"anions_around": 5.656, "median_bond_angstrom": 2.072}, "Ta": {"anions_around": 6.25, "median_bond_angstrom": 2.022}}, "largest_force_left_ev_angstrom": 0.05, "structure_from_learned_potential": {"lattice_angstrom": [[11.503, 0.0, 0.0], [0.0, 11.503, 0.0], [0.0, 0.0, 11.503]], "sites_fractional": [["Sn", 0.4972, 0.133, 0.8902], ["O", 0.7425, 0.6065, 0.2685], ["O", 0.0838, 0.0491, 0.1495], ["Ta", 0.6823, 0.5742, 0.1213], ["O", 0.0251, 0.9981, 0.7797], ["Ta", 0.7535, 0.9505, 0.7834], ["O", 0.1556, 0.1419, 0.9494], ["O", 0.6914, 0.7922, 0.8376], ["O", 0.4632, 0.6902, 0.3203], ["O", 0.9351, 0.1565, 0.2985], ["O", 0.8332, 0.4605, 0.1304], ["O", 0.7843, 0.5688, 0.7098], ["O", 0.443, 0.2798, 0.248], ["Sn", 0.3443, 0.5131, 0.8115], ["O", 0.963, 0.8232, 0.1591], ["Sn", 0.8101, 0.6504, 0.8679], ["O", 0.0669, 0.558, 0.1286], ["Ta", 0.2008, 0.0428, 0.835], ["O", 0.1573, 0.1591, 0.7144], ["O", 0.6515, 0.002, 0.6283], ["Sn", 0.1449, 0.4723, 0.004], ["O", 0.1914, 0.4211, 0.8359], ["O", 0.9895, 0.6308, 0.3371], ["O", 0.6517, 0.8614, 0.3965], ["O", 0.2993, 0.1009, 0.1545], ["Sn", 0.9832, 0.9707, 0.2747], ["O", 0.7988, 0.6893, 0.0396], ["Sn", 0.5463, 0.861, 0.9494], ["O", 0.956, 0.7374, 0.8393], ["Sn", 0.681, 0.5667, 0.552], ["O", 0.8111, 0.3137, 0.5943], ["O", 0.028, 0.4787, 0.6406], ["O", 0.2527, 0.6003, 0.9409], ["Sn", 0.159, 0.2095, 0.1124], ["Sn", 0.759, 0.9506, 0.493], ["O", 0.9078, 0.9153, 0.4174], ["Sn", 0.0119, 0.5984, 0.5125], ["Sn", 0.8739, 0.4976, 0.3009], ["O", 0.1584, 0.2798, 0.2671], ["O", 0.649, 0.8763, 0.0843], ["O", 0.1867, 0.8689, 0.7685], ["O", 0.5041, 0.2244, 0.0371], ["Sn", 0.4333, 0.3773, 0.0957], ["O", 0.3685, 0.5305, 0.142], ["O", 0.3892, 0.7941, 0.5108], ["Sn", 0.8001, 0.168, 0.1909], ["Sn", 0.1633, 0.3353, 0.6887], ["O", 0.9903, 0.3978, 0.3955], ["O", 0.766, 0.3509, 0.8366], ["O", 0.9956, 0.2962, 0.7691], ["Sn", 0.4576, 0.4021, 0.5446], ["Sn", 0.8941, 0.247, 0.4453], ["O", 0.3532, 0.4398, 0.4028], ["Sn", 0.9729, 0.1395, 0.7005], ["O", 0.1758, 0.5492, 0.4729], ["O", 0.5972, 0.4285, 0.1621], ["Sn", 0.4823, 0.8654, 0.3703], ["O", 0.5904, 0.4717, 0.4264], ["O", 0.5066, 0.5834, 0.7885], ["O", 0.4711, 0.0099, 0.0232], ["O", 0.6238, 0.72, 0.5965], ["Sn", 0.8722, 0.3699, 0.9874], ["Sn", 0.0916, 0.7081, 0.2134], ["O", 0.6125, 0.007, 0.8537], ["O", 0.8077, 0.2188, 0.032], ["O", 0.219, 0.7595, 0.0979], ["O", 0.8475, 0.8877, 0.6553], ["O", 0.4325, 0.577, 0.5645], ["Sn", 0.2821, 0.7732, 0.8838], ["Sn", 0.8175, 0.8626, 0.0711], ["O", 0.8385, 0.5491, 0.4816], ["O", 0.6375, 0.1719, 0.2388], ["O", 0.0376, 0.3329, 0.0373], ["O", 0.1765, 0.291, 0.5271], ["O", 0.455, 0.4102, 0.9168], ["Sn", 0.3348, 0.6294, 0.4321], ["O", 0.9304, 0.5031, 0.8871], ["Sn", 0.6052, 0.4303, 0.8238], ["Sn", 0.0177, 0.8337, 0.7147], ["O", 0.3435, 0.387, 0.68], ["Sn", 0.2329, 0.9373, 0.1452], ["O", 0.414, 0.7565, 0.0022], ["Sn", 0.4647, 0.7218, 0.6684], ["O", 0.3826, 0.8639, 0.2146], ["O", 0.8422, 0.9475, 0.9191], ["O", 0.3551, 0.088, 0.8079], ["O", 0.2409, 0.9311, 0.9654], ["Sn", 0.8835, 0.4223, 0.7209], ["O", 0.473, 0.0342, 0.3388], ["O", 0.25, 0.6627, 0.2854], ["Sn", 0.67, 0.1863, 0.6221], ["O", 0.4438, 0.8381, 0.8014], ["O", 0.6879, 0.5325, 0.9453], ["O", 0.0527, 0.7501, 0.5727], ["O", 0.9868, 0.1348, 0.5338], ["O", 0.607, 0.4315, 0.6469], ["O", 0.7539, 0.1303, 0.4715], ["O", 0.3021, 0.6688, 0.7345], ["Sn", 0.5979, 0.3261, 0.324], ["O", 0.1352, 0.8751, 0.2877], ["O", 0.8035, 0.1154, 0.741], ["Sn", 0.1812, 0.3881, 0.3905], ["O", 0.7805, 0.3327, 0.3246], ["O", 0.263, 0.3456, 0.0548], ["O", 0.8305, 0.9985, 0.1812], ["Ta", 0.382, 0.691, 0.1629], ["O", 0.548, 0.2557, 0.4969], ["O", 0.5528, 0.6637, 0.1254], ["Sn", 0.4739, 0.1062, 0.1815], ["O", 0.5705, 0.2396, 0.7661]]}, "structure_after_r2scan": {"lattice_angstrom": [[11.57, -0.018, -0.033], [-0.018, 11.516, 0.014], [-0.033, 0.014, 11.389]], "sites_fractional": [["Sn", 0.4956, 0.1316, 0.8889], ["O", 0.7434, 0.6066, 0.2687], ["O", 0.0845, 0.0488, 0.1491], ["Ta", 0.6806, 0.5746, 0.121], ["O", 0.0275, 0.9979, 0.7792], ["Ta", 0.751, 0.9487, 0.7831], ["O", 0.1575, 0.1409, 0.949], ["O", 0.6907, 0.792, 0.8352], ["O", 0.4623, 0.6897, 0.3216], ["O", 0.9356, 0.1573, 0.2988], ["O", 0.8325, 0.4601, 0.1295], ["O", 0.7864, 0.5697, 0.7081], ["O", 0.4436, 0.2796, 0.2501], ["Sn", 0.3449, 0.5133, 0.8114], ["O", 0.9639, 0.8231, 0.1583], ["Sn", 0.81, 0.6499, 0.8677], ["O", 0.068, 0.5573, 0.1283], ["Ta", 0.2013, 0.0421, 0.8334], ["O", 0.1563, 0.1611, 0.7152], ["O", 0.6524, 0.0025, 0.6267], ["Sn", 0.1449, 0.4712, 0.0034], ["O", 0.1904, 0.4232, 0.8344], ["O", 0.9899, 0.6315, 0.3362], ["O", 0.6516, 0.8634, 0.393], ["O", 0.2994, 0.101, 0.1572], ["Sn", 0.9849, 0.971, 0.2744], ["O", 0.7986, 0.6899, 0.0403], ["Sn", 0.5456, 0.8614, 0.9496], ["O", 0.9546, 0.7375, 0.8405], ["Sn", 0.6822, 0.5653, 0.5507], ["O", 0.8092, 0.3154, 0.5947], ["O", 0.027, 0.4747, 0.6396], ["O", 0.254, 0.5992, 0.9424], ["Sn", 0.1596, 0.2089, 0.112], ["Sn", 0.7591, 0.9522, 0.4905], ["O", 0.9081, 0.9173, 0.4172], ["Sn", 0.0121, 0.5954, 0.5121], ["Sn", 0.8746, 0.4981, 0.2997], ["O", 0.1565, 0.2806, 0.2665], ["O", 0.651, 0.8775, 0.0829], ["O", 0.184, 0.8662, 0.7696], ["O", 0.5012, 0.2241, 0.0362], ["Sn", 0.4324, 0.3766, 0.0965], ["O", 0.3691, 0.5295, 0.1438], ["O", 0.3893, 0.7946, 0.5121], ["Sn", 0.7994, 0.1658, 0.1927], ["Sn", 0.1623, 0.3353, 0.6883], ["O", 0.9913, 0.3987, 0.3945], ["O", 0.7644, 0.3518, 0.8386], ["O", 0.9936, 0.2965, 0.7743], ["Sn", 0.4575, 0.4015, 0.5442], ["Sn", 0.8939, 0.2494, 0.4456], ["O", 0.3524, 0.4404, 0.4016], ["Sn", 0.9711, 0.1406, 0.7052], ["O", 0.1759, 0.5496, 0.4742], ["O", 0.5967, 0.4287, 0.16], ["Sn", 0.4823, 0.8649, 0.3715], ["O", 0.5894, 0.4719, 0.4252], ["O", 0.5067, 0.5841, 0.7901], ["O", 0.4719, 0.0092, 0.0239], ["O", 0.6229, 0.7178, 0.5929], ["Sn", 0.8741, 0.3681, 0.988], ["Sn", 0.0919, 0.7086, 0.212], ["O", 0.6116, 0.0075, 0.8526], ["O", 0.8113, 0.2166, 0.033], ["O", 0.2183, 0.7603, 0.0954], ["O", 0.8475, 0.8895, 0.6543], ["O", 0.4311, 0.5759, 0.5656], ["Sn", 0.2819, 0.7723, 0.8844], ["Sn", 0.8183, 0.8627, 0.0705], ["O", 0.8389, 0.5483, 0.4803], ["O", 0.6373, 0.1714, 0.2373], ["O", 0.0386, 0.3316, 0.0373], ["O", 0.1789, 0.2919, 0.5261], ["O", 0.4545, 0.4106, 0.9174], ["Sn", 0.3342, 0.6288, 0.4328], ["O", 0.9301, 0.5033, 0.888], ["Sn", 0.6041, 0.43, 0.8251], ["Sn", 0.015, 0.8341, 0.715], ["O", 0.3443, 0.3862, 0.6805], ["Sn", 0.2334, 0.9376, 0.1462], ["O", 0.4147, 0.7553, 0.0017], ["Sn", 0.4664, 0.7203, 0.6691], ["O", 0.3812, 0.8628, 0.2158], ["O", 0.8437, 0.9476, 0.918], ["O", 0.3547, 0.088, 0.804], ["O", 0.2454, 0.9327, 0.9651], ["Sn", 0.8828, 0.4222, 0.7224], ["O", 0.474, 0.0335, 0.3403], ["O", 0.2494, 0.6623, 0.2845], ["Sn", 0.6714, 0.1869, 0.6223], ["O", 0.444, 0.8387, 0.8002], ["O", 0.6864, 0.535, 0.9441], ["O", 0.048, 0.7468, 0.5747], ["O", 0.9874, 0.1408, 0.5373], ["O", 0.6066, 0.4328, 0.6476], ["O", 0.7548, 0.1315, 0.47], ["O", 0.3033, 0.6689, 0.7343], ["Sn", 0.5992, 0.3257, 0.3242], ["O", 0.1357, 0.875, 0.2888], ["O", 0.8027, 0.1158, 0.7419], ["Sn", 0.1819, 0.3896, 0.3893], ["O", 0.7798, 0.334, 0.3253], ["O", 0.2632, 0.3454, 0.055], ["O", 0.8309, 0.9972, 0.1825], ["Ta", 0.3823, 0.6897, 0.1623], ["O", 0.5495, 0.2558, 0.4972], ["O", 0.5532, 0.6652, 0.1268], ["Sn", 0.4732, 0.1067, 0.1825], ["O", 0.57, 0.239, 0.7661]]}, "run_times": ["r²SCAN and HSE06 on the channel's crystal in our DFT code (4 atoms): 11 s on 16 vCPUs (Intel Xeon).", "melt, quench and vibrations of the glass with PET-MAD, 6 runs (110 atoms): 2,074 to 2,955 s each on 4 vCPUs (AMD EPYC).", "r²SCAN relaxation of the glass in our DFT code, 6 runs (110 atoms): 148 to 590 s each on 16 vCPUs (AMD EPYC, Intel Xeon).", "levels of the glass in our DFT code, once with HSE06 and twice with dielectric-dependent PBE0, 6 runs (110 atoms): 333 to 994 s each on 16 vCPUs (AMD EPYC, Intel Xeon).", "melt and quench of the insulator on the channel with PET-MAD, 10 runs (293 atoms): 1,100 to 2,008 s each on 16 vCPUs (AMD EPYC).", "r²SCAN relaxation of the stack in our DFT code, 10 runs (383 atoms): 364 to 885 s each on 16 vCPUs (AMD EPYC, Intel Xeon)."]}